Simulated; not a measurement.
{"formula": "CsPu2Br6", "space_group": "P-31m", "property": "magnetic ground state among collinear orders", "method": {"name": "r²SCAN+U (U = 1 eV on Pu)", "program": "dft", "known_error": "Our tests don't give its error for the magnetic order of a compound of Np or Pu, and it can choose the wrong order, or give one to a crystal that really has none."}, "notes": ["The moments are spins alone, and a site's is that within a sphere whose radius is about 0.4 of its atom's shortest bond.", "The values with spin–orbit coupling rest on a further run, with no atom moved and the spins started along c. All the others leave it out. A small change in an actinide's spin doesn't show that the coupling matters little.", "In our tests, r²SCAN+U put plutonium's dihalides, Pu₂Cl₅ and Pu₂Br₅ 40 to 110 meV per atom below mixtures of the metal and the trihalide. That is doubtful, since a study of the phase diagram of Pu and PuCl₃ found no lower chloride (Los Alamos report LADC-5728).", "The moments on plutonium are the spins alone, without the orbital moment, which opposes the spin and is usually as large or larger. The real moments on plutonium, and their order, may be quite different, or they may vanish. With five 5f electrons plutonium's real moment is about 1 μB at most, and with six it is zero, so a larger spin here doesn't mean a larger real moment."], "caution": "Some of these results are doubtful; see the notes after them.", "structure": {"cell": {"a": 7.699, "c": 7.856}, "sites": [["Cs", "1a", 0, 0, 0], ["Pu", "2d", "1/3", "2/3", 0.5], ["Br", "6k", 0.3778, 0, 0.2821]], "relaxed_in": "r²SCAN+U (U = 1 eV on Pu)", "starting_structure": "a guess, made by putting other elements into another crystal's structure, and relaxing or resizing it with learned potentials"}, "values": {"magnetic_order": "ferromagnetic", "kind_of_order_is_decided_in_this_method": false, "net_moment_μB_per_formula_unit": 11.0, "magnetisation_T": 0.32, "site_moments_μB": {"Pu": 5.21}, "with_spin_orbit": {"sizes_of_spin_moments_μB": {"Pu": 5.05}, "net_spin_moment_μB_per_formula_unit": 10.72}, "without_it_on_the_same_k_points": {"sizes_of_spin_moments_μB": {"Pu": 5.21}, "net_spin_moment_μB_per_formula_unit": 11.0}}, "ground_state": {"method": "r²SCAN+U", "program": "dft", "energy_above_hull_meV_per_atom": 2}, "notes_on_the_results": {"notes": ["By their coarse meshes of k-points, the list's energies can be several meV off.", "The magnetic order is undecided, since the lowest states are too close to rank with confidence. One of them has opposed spins and no net moment, and the values are for another.", "This is the lowest state found from 13 collinear starts. The list's distances and energies, per Pu, are from rougher runs with fewer k-points, on the structure relaxed from parallel spins. With the full k-points, and relaxed only where that promised a gain, the best other state lies within 0.1 meV per Pu of it. The list leaves out further states, from +3.1 up.", "An order of the f orbitals strains the crystal by up to 2.0% and shifts atoms by up to 0.08 Å, which is averaged out in the structure that is given. Before that averaging, Pu has 6 Br (4 at 2.95 and 2 at 2.98 Å).", "The electrons with a U may settle in several states, and this is the lowest that a search found in this cell. The orbitals with a U have less symmetry than the starting structure, and the atoms were free to follow. An order of f orbitals can distort a crystal far more here than it really does. A run that starts from free atoms' orbitals, with high parallel spins, ends instead in a metal. That lies 27 meV per atom above the lowest state that a search of the orbitals finds, with both on a starting guess that a learned potential had relaxed and DFT hadn't."]}}